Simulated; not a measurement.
{"formula": "Cs3Pr2PmS6", "space_group": "C2/m", "property": "point defect", "of": {"defect": "Mg on Pm's site"}, "method": {"name": "r²SCAN+rVV10 supercell at one k-point, searched from several starting structures in PBEsol, corrected for its size, and set against HSE06's band edges", "program": "VASP 6.6.1, with our DFT code for the band edges and the permittivity, and pydefect 0.10.1 for the correction", "known_error": "Twenty-four acceptors' levels were 0.26 eV from measured ones on average, and mostly too deep; formation energies were 0.5 eV off for Schottky and Frenkel pairs, nearly all in halides, and a like calculation of neutral oxygen vacancies was 0.8 eV off."}, "notes": ["Charges from +3 to −1 were calculated, in a supercell of 48 atoms whose images lie 11.9 Å apart. There, at one mean-value k-point, away from Γ, VASP relaxed 19 defect structures with PBEsol, and then, with r²SCAN+rVV10, the best at each charge that the defect held. A relaxation stops, often at its first step in the second functional, once it is predicted to gain under 4 meV more in the first or 8 meV in the second, and that gain is counted. One that runs out of steps may have up to 50 meV left. The size correction (after Kumagai and Oba) uses a static permittivity of 8.7 to 14.4 by axis.", "The remaining notes are on the crystal's structure and ground state.", "Pr and Pm are calculated as trivalent, with their 4f electrons held in the core, so those moments and levels are left out. Their PAW files are pslibrary's, regenerated with an added f projector that was set by agreement with VASP.", "The gap in r²SCAN+rVV10 is usually too narrow, but the 4f levels that are left out, above all Pr's and Tb's, can really lie inside a wide gap, and make the real one narrower still."], "caution": "Some of these results are doubtful; see the notes after them.", "structure": {"cell": {"a": 7.309, "b": 12.66, "c": 8.42, "beta": 106.81}, "sites": [["Cs", "2a", 0, 0, 0], ["Cs", "4g", 0, 0.3327, 0], ["Pr", "4h", 0, 0.1667, 0.5], ["Pm", "2d", 0, 0.5, 0.5], ["S", "4i", 0.2336, 0, 0.6893], ["S", "8j", 0.2278, 0.3352, 0.6891]], "relaxed_in": "r²SCAN+rVV10", "starting_structure": "a calculated one from the Alexandria database"}, "values": {"host_band_gap_eV": 3.0, "stable_charges": [3, 1, -1], "further_charges_may_be_stable": true, "transition_levels": [{"charges": "+3/+1", "above_valence_band_eV": 0.55, "below_conduction_band_eV": 2.45}, {"charges": "+1/-1", "above_valence_band_eV": 0.8, "below_conduction_band_eV": 2.2}], "formation_energy_with_fermi_level_at_valence_band_top_eV": {"+3": -0.18, "+2": 0.57, "+1": 0.93, "-1": 2.53}, "formation_energy_with_fermi_level_in_mid_gap_eV": 1.02, "growth_for_these_energies": {"favours_the_defect": "most", "chemical_potentials_from_elements_at_0_K_eV": {"Mg": -3.13, "Pm": -5.9}, "in_equilibrium_with": ["solid CsPmS₂ (structure by analogy)", "solid Cs₂S₃ from the Materials Project", "solid MgS from the Materials Project", "solid Cs₂Mg₃S₄ (structure by analogy)"]}}, "ground_state": {"method": "r²SCAN+rVV10", "program": "our DFT code", "energy_above_hull_meV_per_atom": 3, "magnetic_order_without_4f_moments": "none"}, "notes_on_the_results": {"notes": ["Aligned by the mean electrostatic potential, HSE06's valence-band top lies 0.38 eV below r²SCAN+rVV10's, and its conduction-band bottom 0.21 eV above r²SCAN+rVV10's, whose gap is 2.41 eV with the supercell's settings. The 4f electrons of Pr and Pm are held in the core, so any band edge, level or trapping that they would bring is left out. Unless it is said below, a deep level stays put while those edges move, so its depth changes by that edge's shift.", "The level (+3/+1) takes more than one electron at once (negative U), and there the charge +2 lies 0.19 eV higher. The level (+1/−1) takes more than one electron at once, but there the charge 0 lies 0.04 eV higher with its hole self-trapped (and its self-interaction taken out), so near that a negative U isn't shown.", "At a charge of −1, it has 6 S at 2.77 to 2.83 Å, where Pm had 6 S at 2.85 Å. At a charge of +1, it has 6 S at 2.50 to 2.90 Å, where Pm had 6 S at 2.85 Å, and lies 0.6 Å off the site, and 2 S atoms have moved 0.9 Å towards the defect's site, and two S have formed a bond of 2.14 Å. At a charge of +3, it has 4 S at 2.40 to 2.49 Å, where Pm had 6 S at 2.85 Å (of which 2 S are now 3.43 to 3.48 Å away), and lies 1.1 Å off the site, and one S atom has moved 2.1 Å towards the defect's site, and two S have formed a bond of 2.09 Å.", "These energies put the crystal 3 meV per atom above its competing phases of other formulas, which is within the functional's error, so it is taken as level with them, which narrows the chemical potentials' range or fixes them.", "The following capture's numbers are only for information, and aren't settled, since one of its two states is never stable. At a charge of 0 the defect can capture an electron from the conduction-band bottom, which frees 2.25 eV. The atoms then move, by 4.1 amu^½ Å in mass-weighted distance, and give 0.91 eV to phonons, so the emission peaks at 1.34 eV. Of that relaxation, 0.22 eV is the correction for the cell's size, mostly for the ions' polarisation beyond it. The motion and its forces are only those within the cell. By the forces that set off that motion, the phonons' mean energy is 24 meV, and so the Huang–Rhys factor is 38. That makes the band 0.35 eV wide at half its height in the cold, and 0.53 eV at 300 K. The two states' parabolas cross 0.49 eV up, which is the classical barrier to capture without light. Any error in HSE06's gap passes into these energies. This capture is at the level (0/−1), 0.76 eV above the valence-band top and 2.25 eV below the conduction-band bottom. That isn't among the levels above, since the state at a charge of 0 misses being stable by 0.04 eV where it comes nearest. In that state the hole traps itself. It is shared by two S, which close from 3.81 to 3.20 Å and hold 43% of its orbital each.", "With the Fermi level at the valence-band top, the formation energy is 1.77 eV at a charge of 0. By these runs that charge is never stable.", "With the Fermi level less than 0.06 eV above the valence-band top, or less than 0.48 eV below the conduction-band bottom, its energy is below zero, so it would form until it had pushed the Fermi level back.", "This Mg has no valence electron left to give once the defect's charge is −1, so at +1 and +3 the further holes are on the host's atoms. Only the nearest neighbours are listed, so longer bonds may be left out. HSE06 often makes so wide a gap too narrow, by a few tenths of an eV or, in the widest, by over 2 eV, so levels may lie further from one edge or both than is given, and one just inside the true gap may be missed. The edges' error also passes into the formation energies of charged states, and of those with a shallow or localised carrier."]}, "run_times": {"this_property": ["Our DFT code, r²SCAN single point, 2 runs (12 atoms): 15 s (30 k-points) and 28 s (100 k-points) on 4 vCPUs (Intel Xeon).", "Our DFT code, r²SCAN single point with band energies, 2 runs (12 atoms, 30 k-points): 12 s (bands at 77 k-points) and 14 s (bands at 51 k-points) on 16 vCPUs (Intel Xeon).", "Our DFT code, r²SCAN single point with band energies, 2 runs (12 atoms): 18 s (48 k-points, bands at 4 k-points) and 29 s (30 k-points, bands at 36 k-points) on 4 vCPUs (Intel Xeon).", "Our DFT code, HSE06 single point with band energies (12 atoms, 30 k-points, bands at 5 k-points): 2.4 min on 16 vCPUs (AMD EPYC).", "Our DFT code, r²SCAN DFPT Γ-point phonons, permittivity and Born charges with their ground state (12 atoms, 45 k-points, 288-point k-mesh for the field's response in a reduced basis, 336-point k-mesh for the sum of the electric susceptibility): 4.1 min on 16 vCPUs (AMD EPYC).", "pydefect, finite-size charge corrections, 27 runs: 1 to 2 s each on 4 vCPUs (AMD EPYC), summing to 43 s.", "Its runs, timed or not, include those on the perfect crystal, and any on an element, but not those behind its hull of competing phases."]}}